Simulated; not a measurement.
{"series": "Splitting the dimer of MCl2(OiPr), in the gas", "what_changes": "the central atom, M", "about": "These values are gathered from the members' own records, and the series may have further members that aren't given here. A pair of members is compared in the methods that have both. The methods disagree on it if two put it in opposite orders, each by more than any stated margin, and it's otherwise too close to tell if one is within that margin. Signs are counted likewise. A percentage is null where the mean size is within the margin. Agreement between methods doesn't show that they're right.", "quantities": [{"quantity": "the reaction's enthalpy at 298 K, in kJ/mol", "methods_and_checks": ["Single points, in Gaussian bases, on PBE0-D3(BJ) structures, with shared vibrational and spin–orbit terms. CCSD(T) is in a triple-zeta basis, with MP2's correction to quadruple zeta. A member may never have been made. The check that follows covers only the members that are marked as within it. On 20 measured enthalpies of splitting dimers (halides of Li, Na, K, Al, Ga, In, Sn and Fe, and Al2Me6), ωB97M-V is off by a mean of 5 kJ/mol (3.1%), and passes the marks that were set beforehand."], "members": [{"member": "BCl2(OiPr)", "note": "The dimer is bridged by 2 OiPr.", "ωB97M-V": 46.6, "PBE0-D3(BJ)": 39.6, "r²SCAN-D4": 31.8, "ωB97M(2)": 42.4, "CCSD(T)": 44.1}, {"member": "AlCl2(OiPr)", "note": "The dimer is bridged by 2 OiPr.", "ωB97M-V": 309.5, "PBE0-D3(BJ)": 307.7, "r²SCAN-D4": 307.2, "ωB97M(2)": 305.5, "CCSD(T)": 308.2}, {"member": "GaCl2(OiPr)", "note": "The dimer is bridged by 2 OiPr.", "ωB97M-V": 241.0, "PBE0-D3(BJ)": 232.2, "r²SCAN-D4": 234.8, "ωB97M(2)": 239.5, "CCSD(T)": 243.8}], "agreement": {"margin": 4.0, "all methods": {"on_each_member's_sign": {"agree": 3, "disagree": 0}, "on_each_pair's_order": {"agree": 3, "disagree": 0}}, "PBE0-D3(BJ) against ωB97M-V": {"on_each_member's_sign": {"agree": 3, "disagree": 0}, "on_each_pair's_order": {"agree": 3, "disagree": 0}, "mean_difference": -5.87, "mean_absolute_difference_as_percent_of_the_mean_size": 2.9, "mean_absolute_difference_in_changes_between_members_as_percent_of_their_mean_size": 2.7}, "r²SCAN-D4 against ωB97M-V": {"on_each_member's_sign": {"agree": 3, "disagree": 0}, "on_each_pair's_order": {"agree": 3, "disagree": 0}, "mean_difference": -7.77, "mean_absolute_difference_as_percent_of_the_mean_size": 3.9, "mean_absolute_difference_in_changes_between_members_as_percent_of_their_mean_size": 4.8}, "ωB97M(2) against ωB97M-V": {"on_each_member's_sign": {"agree": 3, "disagree": 0}, "on_each_pair's_order": {"agree": 3, "disagree": 0}, "mean_difference": -3.23, "mean_absolute_difference_as_percent_of_the_mean_size": 1.6, "mean_absolute_difference_in_changes_between_members_as_percent_of_their_mean_size": 1.0}, "CCSD(T) against ωB97M-V": {"on_each_member's_sign": {"agree": 3, "disagree": 0}, "on_each_pair's_order": {"agree": 3, "disagree": 0}, "mean_difference": -0.333, "mean_absolute_difference_as_percent_of_the_mean_size": 1.1, "mean_absolute_difference_in_changes_between_members_as_percent_of_their_mean_size": 2.0}}}]}